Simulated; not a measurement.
{"formula": "Ir3Pd", "space_group": "I4/mmm", "property": "optical response and colour of a metal", "method": {"name": "r²SCAN", "program": "dft", "known_error": "In our tests on 21 metals, its reflectance near 633 nm missed the measured one by 4 percentage points in the median, but by 19 to 28 in copper, TiN and AuAl₂, and in an earlier test by 38 in VN."}, "notes": ["The spectrum is that of independent particles, without local fields or spin–orbit coupling. The free electrons' damping isn't calculated, but taken as 0.1 eV. The transitions between bands are smeared by 0.1 eV, and their lifetimes, which would smooth peaks and dips, are left out.", "A reflectance is a flat surface's at normal incidence, and the colour is that of its mirror reflection in daylight. They and ε are means over polarisations. The film is free-standing and has that mean ε, and the sunlight is AM1.5G. The sphere is far smaller than the wavelength, and a value for a range is a mean over photon energy.", "The lowest plasmon is taken as the first energy at which ε₁ rises through zero with an ε₂ under 2, or under 5 if that zero is sharp."], "structure": {"cell": {"a": 3.845, "c": 7.74}, "sites": [["Ir", "2a", 0, 0, 0], ["Ir", "4d", 0, 0.5, 0.25], ["Pd", "2b", 0, 0, 0.5]], "relaxed_in": "r²SCAN", "starting_structure": "a calculated one from the Alexandria database"}, "values": {"unscreened_plasma_energy_of_free_electrons_eV": 6.95, "least_unscreened_plasma_energy_over_polarisations_eV": 5.06, "polarisation_of_plasmon_and_onset": "across c", "lowest_plasmon_eV": null, "interband_onset_eV": null, "reflectance_percent": {"450 nm": 76, "550 nm": 77, "633 nm": 78, "650 nm": 79}, "permittivity_at_633_nm": {"ε1": -28, "ε2": 35}, "interband_ε2": {"0.5 eV": 154, "0.75 eV": 131, "1 eV": 122, "1.25 eV": 80, "1.5 eV": 54, "2 eV": 34, "3 eV": 17, "5 eV": 4.9}, "plasmonic_quality_−ε1/ε2_at_633_nm": 0.82, "colour_CIELAB": {"L*": 90, "a*": 0, "b*": 1, "C*": 1}, "sunlight_absorbed_by_an_opaque_piece_percent": 20, "daylight_through_a_10_nm_film_percent": 9, "width_of_hyperbolic_range_eV": 0.0, "absorption_of_a_small_sphere_in_water_um2_per_um3": {"400 to 700 nm": 6.9, "700 to 1350 nm": 1.4}, "mean_interband_ε2_from_800_to_2500_nm": 106}, "ground_state": {"method": "r²SCAN", "program": "dft", "energy_above_hull_meV_per_atom": 127, "magnetic_order": "none"}, "notes_on_the_results": {"notes": ["The free electrons' plasma energy is 6.95 eV (7.7 across c and 5.1 along c). The plasmon is given for light polarised across c, where the crystal conducts best. That polarisation's ε₁ first rises through zero at 8.49 eV, but with an ε₂ of 3.1 that is too damped to count as a plasmon. With such a loss a zero counts only if its width is under a fifth of its energy, and this one's width is 5.01 eV. That polarisation has no plasmon up to 24 eV.", "For light polarised across c, the ε₂ of the transitions between bands is already over 1 at 0.3 eV, the lowest energy that is looked at, so no onset is given.", "The absorption of a small sphere of it in water has no strong, clear peak between 0.5 and 5 eV, but rises to 64 μm² per μm³ by 5 eV. The sphere's plasmon needs ε₁ near −3.5 and a small ε₂.", "From 0.60 eV to 1.01 eV, ε₁ is negative for one polarisation and positive for another. But to count as hyperbolic it has to be larger in size than ε₂ in both, and no such range is 0.05 eV wide. Within that stretch it comes nearest at 0.76 eV, where ε is −93 + 141i across c and 36 + 145i along c."]}, "run_times": {"this_property": ["r²SCAN single point with independent-particle optics (4 atoms, 1,024 k-points, 75 bands, k·p interpolation between the k-points): 88 s on 4 vCPUs (Intel Xeon)."]}}